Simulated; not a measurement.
{"formula": "YScNi10", "space_group": "Pmmm", "property": "orbital make-up of the electronic states", "method": {"name": "r²SCAN, with Löwdin's projections of the states", "program": "our DFT code", "known_error": "In our tests on 61 crystals, our DFT code and VASP agreed within 0.05 eV on a centre and 1 point on a share nine times in ten, but another choice of orbitals often changes a share by 10 to 60% of itself, and typically moves a centre by 0.1 eV, or by 0.3 for an early metal's d and 0.7 for a metal's p."}, "notes": ["Our DFT code projects the states on free atoms' orbitals, made orthogonal by Löwdin's method, and our own script averages over energy, so counts and shares are approximate.", "A shell's centre is the mean energy of the middle 80% of its filled states, over all its element's atoms, and its marks are the means around their 10% and 90% points. Its count includes its share of the bonds, so a formally empty shell has one too.", "Energies are from the Fermi level, and states are counted down to −12 eV, or −17 for Y 4d and Sc 3d. A shell may have gaps between its marks, so its centre is a mean and needn't be a level. Weight in a distant band can pull a mark far out, and the centre too.", "Densities of states are of both spins, and are converged to about 5%, except beside narrow peaks and in dips. Those at the Fermi level are averaged over about 0.1 eV, so beside a steep edge they take in its tail.", "The rest of the states lies in shells that aren't named, such as most elements' outer s, or in no orbital, as between the atoms. Most metals' empty p shells aren't projected on, so their neighbours' counts and shares take in part of that weight.", "The d shells of Y and Sc are wide enough to take in part of the neighbours' states, so their weight in the filled states and at the Fermi level can be too high.", "The remaining notes are on the crystal's structure and ground state.", "r²SCAN can give a metal moments that are too large, or that the real one lacks, and can choose the wrong order."], "structure": {"cell": {"a": 3.916, "b": 4.77, "c": 8.27}, "sites": [["Y", "1a", 0, 0, 0], ["Sc", "1g", 0, 0.5, 0.5], ["Ni", "1d", 0.5, 0, 0.5], ["Ni", "1f", 0.5, 0.5, 0], ["Ni", "2q", 0, 0, 0.3402], ["Ni", "2r", 0, 0.5, 0.1753], ["Ni", "4v", 0.5, 0.2516, 0.2541]], "relaxed_in": "r²SCAN", "starting_structure": "a calculated one from the Alexandria database"}, "values": {"filled_shells": {"Y 4d": {"electrons_per_atom": 2.3, "centre_eV": -2.84, "lower_mark_eV": -5.2, "upper_mark_eV": -0.8}, "Sc 3d": {"electrons_per_atom": 1.8, "centre_eV": -2.5, "lower_mark_eV": -4.7, "upper_mark_eV": -0.6}, "Ni 3d": {"electrons_per_atom": 8.8, "centre_eV": -2.04, "lower_mark_eV": -3.7, "upper_mark_eV": -0.6}}, "states_at_the_fermi_level_per_eV_per_atom": 0.72, "mean_states_per_eV_per_atom_in_ranges_from_the_fermi_level": {"−1.5 to 0 eV": 1.99, "−0.3 to 0 eV": 0.8, "0 to 0.3 eV": 0.71, "0 to 1.5 eV": 0.62}, "shares_at_the_fermi_level_percent": {"Ni 3d": 80, "Sc 3d": 3, "Y 4d": 3, "the rest": 14}, "states_at_the_fermi_level_per_eV_per_atom_of_its_element": {"Y 4d": 0.25, "Sc 3d": 0.28, "Ni 3d": 0.69}}, "ground_state": {"method": "r²SCAN", "program": "our DFT code", "energy_above_hull_meV_per_atom": 8, "magnetic_order": "ferromagnetic"}, "notes_on_the_results": {"notes": ["Within 1.5 eV of the Fermi level the density of states, per eV and atom and averaged over about 0.1 eV, is highest (2.77) at −0.95 eV. Within 1.5 eV of the Fermi level it is lowest (0.44) at +0.85 eV."]}, "run_times": {"this_property": ["Our DFT code, r²SCAN single point with density of states (12 atoms, 360 k-points, 1,904-point k-mesh for the density of states, spin-polarised): 75 s on 16 vCPUs (AMD EPYC)."]}}